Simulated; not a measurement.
{"material": "amorphous In₉₅Zn₅ oxide", "nominal_atomic_percent": {"In": 38.38, "O": 59.6, "Zn": 2.02}, "how_its_cells_were_made": "The learned potential PET-MAD-S 1.6 cooled 6 melts of about 99 atoms (starting temperature 3300 to 3600 K) at 74 to 650 K/ps, with its pressure corrected to DFT's, to 45% of their starting temperature, and then to 300 K in a few ps. VASP, in r²SCAN+rVV10 without spin, then relaxed each glass's atoms and volume at 0 K. Springs kept the hot anions from pairing. So fast a quench leaves more disorder than a real glass has, and the composition may really crystallise or unmix.", "cell": "Number 2 of 6. One cell's values scatter about the glass's.", "atoms_in_the_cell": {"In": 38, "O": 59, "Zn": 2}, "structure": {"method": "A learned potential's quench, last relaxed in r²SCAN+rVV10 by our DFT code.", "cubic_cell_side_angstrom": 11.015, "positions_angstrom": {"In": [[5.36, 1.44, 1.04], [5.66, 0.72, 8.94], [6.24, 5.83, 8.35], [3.48, 6.22, 6.79], [6.58, 6.54, 4.48], [9.4, 8.84, 4.65], [8.07, 1.08, 5.21], [0.2, 4.55, 8.33], [8.3, 7.9, 1.32], [10.01, 5.11, 2.75], [0.7, 9.48, 7.84], [1.69, 4.07, 1.16], [1.08, 3.29, 5.51], [1.03, 7.72, 2.26], [5.27, 3.36, 6.06], [2.25, 7.06, 10.14], [0.93, 10.66, 4.86], [3.98, 3.95, 9.85], [0.48, 1.72, 10.29], [0.55, 6.61, 5.55], [6.09, 9.27, 6.47], [8.92, 4.56, 5.8], [3.2, 10.28, 0.77], [8.74, 10.36, 8.63], [8.77, 7.33, 7.76], [3.66, 5.47, 3.63], [3.36, 0.73, 6.63], [3.3, 1.85, 3.65], [8.22, 0.73, 0.54], [6.93, 3.56, 3.08], [4.84, 6.55, 0.96], [3.39, 8.81, 3.94], [10.35, 1.6, 2.85], [6.26, 9.71, 3.13], [6.29, 8.88, 10.26], [7.6, 4.38, 10.79], [10.96, 9.81, 10.93], [8.69, 2.51, 8.13]], "O": [[2.58, 7.0, 5.02], [5.35, 8.27, 4.64], [2.58, 3.86, 3.05], [8.26, 9.7, 10.92], [0.61, 5.83, 1.54], [8.85, 0.72, 7.07], [5.73, 5.25, 10.5], [6.87, 0.39, 2.05], [5.65, 5.46, 2.7], [8.75, 5.75, 0.96], [5.0, 1.8, 7.35], [6.28, 8.06, 1.18], [8.14, 5.14, 3.86], [4.27, 7.92, 10.26], [4.39, 10.24, 7.57], [1.02, 1.65, 4.1], [3.19, 10.89, 4.73], [4.48, 4.69, 7.96], [7.83, 8.24, 3.37], [10.78, 3.33, 1.75], [3.14, 5.42, 0.17], [8.21, 8.78, 6.37], [10.87, 4.71, 4.61], [10.25, 0.65, 0.96], [7.73, 1.21, 9.58], [6.56, 10.72, 4.98], [1.49, 9.48, 3.19], [4.36, 9.79, 2.37], [10.38, 3.22, 6.82], [10.63, 0.05, 9.24], [7.41, 6.04, 6.43], [3.25, 7.13, 2.42], [7.45, 3.03, 6.2], [7.25, 2.84, 1.11], [0.5, 6.07, 9.64], [3.42, 1.39, 1.65], [1.37, 0.18, 6.9], [1.93, 3.26, 10.2], [7.46, 7.24, 9.38], [0.2, 8.78, 5.89], [8.65, 2.42, 3.73], [10.12, 5.99, 7.0], [1.68, 5.04, 6.82], [10.16, 3.16, 9.59], [4.85, 5.3, 5.33], [6.73, 9.89, 8.44], [1.7, 0.09, 10.7], [5.08, 10.67, 10.71], [3.07, 2.66, 5.67], [7.83, 4.37, 8.76], [10.29, 8.14, 0.98], [9.83, 10.86, 4.2], [5.13, 2.34, 10.22], [5.34, 2.62, 4.0], [10.49, 7.2, 3.74], [10.07, 8.63, 8.81], [5.08, 7.47, 7.43], [2.18, 7.94, 8.17], [1.76, 8.61, 0.4]], "Zn": [[10.36, 6.31, 0.02], [3.94, 8.71, 8.5]]}}, "density": {"method": "The volume that VASP's r²SCAN+rVV10 gave after the learned potential's quench.", "known_error": "It was 4% from the measured density (root mean square) in 45 oxide glasses and dense films.", "g_per_cm3": 6.76}, "thermal_conductivity": {"method": "Calculated by the harmonic theory of Allen and Feldman, in r²SCAN+rVV10 without spin, by our plane-wave PAW DFT code. That relaxed the cell's atoms again at its volume, to 0.003 eV/Å, and found its force constants by perturbation theory, at 500 eV and Γ. They were interpolated to 4×4×4 wavevectors, with the long-ranged forces of the Born charges. A mode's diffusivity sums its couplings to the others by the heat flux, and we gave that sum's delta function a Gaussian's standard deviation of 0.98 meV, which is four spacings of the lower half of the modes. The modes have Bose–Einstein statistics, and the structure is frozen at every temperature. Anharmonicity, the long free paths of sound waves, any electrons' heat and a film's interfaces are left out.", "known_error": "It usually reads low, and it failed its check on films. For about 55 bulk oxide glasses at room temperature, it gave a median 0.8 of the measured value, and 0.65 to 1.1 for eight in ten. About a quarter of those were measured as diffusivities, which we multiplied by our own heat capacities. For 19 oxide and nitride films the median was 0.8 too, but that range was 0.5 to 1.6, and it predicted the changes between one laboratory's films no better than assuming none. In–Zn and In–Ga–Zn oxides read 0.45 to 0.75, and no oxide of Hf or Zr could be checked. Other temperatures are nearly unchecked, and the cold values can be much lower still, as Si₃N₄'s was at 100 K.", "cautions": ["Some of these results are doubtful; see the notes after them."], "at_300_k_w_per_m_k": 0.777, "along_x_y_and_z_at_300_k_w_per_m_k": [0.833, 0.753, 0.745], "by_temperature_w_per_m_k": {"100 K": 0.45, "150 K": 0.585, "200 K": 0.675, "250 K": 0.736, "300 K": 0.777, "400 K": 0.826, "500 K": 0.851, "600 K": 0.866}, "notes_on_the_results": {"cautions": ["In this cell, some interpolated modes away from Γ are imaginary, and are left out.", "In this cell, halving or doubling the Gaussian changes the value at 100 K by 11%."]}}, "dielectric_response": {"method": "Perturbation theory in r²SCAN+rVV10 by our DFT code, on a shifted 2×2×2 mesh, with the ions' part from the harmonic modes at Γ. One soft mode can dominate that part in a cell.", "known_error": "These weren't themselves checked against measurements. In 356 oxide cells both constants were a median 2% above those of a method in VASP, whose static constant erred by about 25% against measured oxides. That one was 1.6 to 1.8 times too high for five of nine films with much La or Zr, and only 0.4 to 0.6 of the four highest measured constants, those of Nb₂O₅, SrTa₂O₆, LaLuO₃ and a bismuth borate.", "electronic_dielectric_constant": 4.59, "static_dielectric_constant": 15.8, "mean_born_charges_e": {"In": 3.25, "O": -2.16, "Zn": 1.96}}, "notes_on_the_results": {"remarks": ["4 of the 6 melts showed Bragg peaks at first, and ended amorphous only when cooled again, faster."]}, "run_times": ["r²SCAN+rVV10 relaxation, perturbation theory with a field and Allen–Feldman sums in our DFT code (99 atoms): 825 s on 16 vCPUs (AMD EPYC)."]}